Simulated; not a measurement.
{"formula": "MoMn2P12", "space_group": "C2/c", "property": "infrared spectrum", "method": {"name": "r²SCAN, from the harmonic vibrations at Γ and the Born charges", "program": "dft", "known_error": "In our tests of r²SCAN on 200 measured infrared and Raman lines of 41 crystals, half of the frequencies were within 1.6% and nine in ten within 7%, soft ones worst, but no intensity was compared with a measurement."}, "notes": ["By symmetry, the optical modes are 22Ag + 23Bg, seen in Raman spectra alone; and 21Au + 21Bu, seen in infrared spectra alone.", "Only a few kinds of bond are examined in naming a mode's motion, so it may also stretch others.", "The lines are at their harmonic, transverse frequencies. Stability away from Γ wasn't calculated. Intensities are areas, averaged over directions and for a mole of the formula as it's written. A relative one has the largest as 100, and is null where symmetry forbids the line. Brackets give the direction of the field that is absorbed. Only the main shares of the kinetic energy are given."], "caution": "Some of these results are doubtful; see the notes after them.", "values": {"infrared_active_lines": 42, "strongest_line_cm-1": null}, "structure": {"cell": {"a": 15.977, "b": 5.72, "c": 10.572, "beta": 115.95}, "sites": [["Mo", "4e", 0, 0.1952, 0.25], ["Mn", "8f", 0.1806, 0.3093, 0.0458], ["P", "8f", 0.0332, 0.4548, 0.9266], ["P", "8f", 0.0616, 0.1399, 0.6668], ["P", "8f", 0.1165, 0.0518, 0.5046], ["P", "8f", 0.1532, 0.325, 0.241], ["P", "8f", 0.1781, 0.3239, 0.8366], ["P", "8f", 0.2271, 0.323, 0.5751]], "relaxed_in": "r²SCAN", "starting_structure": "a calculated one from the Materials Project"}, "ground_state": {"method": "r²SCAN", "program": "dft", "energy_above_hull_meV_per_atom": 11, "magnetic_order": "none"}, "notes_on_the_results": {"notes": ["In r²SCAN the gap is only 0.25 eV, under the 0.3 eV that we ask of an infrared spectrum. So the spectrum's numbers are only as calculated, and none but the number of lines counts as a value.", "The Born charges, as means over directions and each element's atoms, are −6.50 for Mo, −6.72 for Mn and 1.66 for P. A line's dipole needn't follow from the mean Born charges, since their principal values run from 0.30 to 2.74 for P.", "The remaining notes are on the crystal's structure and ground state.", "In r²SCAN, a gap as narrow as this crystal's is often half the real one, or less."]}, "run_times": {"this_property": ["r²SCAN DFPT Γ-point phonons, permittivity and Born charges with their ground state (30 atoms, 108 k-points, further k-points of its own for the field's response): 5.3 min on 16 vCPUs (AMD EPYC)."]}}